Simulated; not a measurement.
{"formula": "VSbO4", "space_group": "I4_1md", "property": "refractive index and optical absorption", "method": {"name": "r²SCAN by independent particles, moved to HSE06's gap, without excitons, local fields, phonons or spin–orbit coupling", "program": "dft", "known_error": "We have no test on magnets, and in our tests on 54 other crystals with direct gaps over 1.2 eV, it missed the refractive index measured below the gap by 3% on average."}, "notes": ["HSE06 can hold up moments and open a false gap in a compound that is really a metal, as many with one d electron or a mixed valence are.", "The onsets share the error of HSE06's gap. In our tests on seven magnetic oxides of Ti or V, HSE06's gap was 0.9 to 2.2 eV wider than the measured one.", "The remaining notes are on the crystal's structure and ground state.", "r²SCAN can choose the wrong magnetic order, or give one to a crystal that really has none."], "caution": "Some of these results are doubtful; see the notes after them.", "structure": {"cell": {"a": 6.517, "c": 6.215}, "sites": [["V", "4a", 0, 0, 0], ["Sb", "4a", 0, 0, 0.4862], ["O", "8b", 0, 0.1923, 0.7371], ["O", "8b", 0, 0.1983, 0.2463]], "relaxed_in": "r²SCAN", "starting_structure": "a calculated one from the Materials Project"}, "values": {"refractive_index_at_long_wavelengths": 2.23, "electronic_permittivity": 4.99, "refractive_index_at_589_nm": 2.53, "refractive_index_at_589_nm_by_polarisation": {"across c": 2.58, "along c": 2.43}, "birefringence_at_long_wavelengths": 0.041, "birefringence_at_589_nm": 0.152, "abbe_number": null, "onset_of_direct_absorption_at_1_per_μm_eV": 2.31, "onset_above_band_gap_eV": 0.62, "onset_of_direct_absorption_at_10_per_μm_eV": 2.39, "direct_absorption_at_589_nm_per_μm": 0, "efficiency_of_an_ideal_solar_cell_0.5_μm_thick_by_direct_absorption_percent": 11.0}, "ground_state": {"method": "r²SCAN", "program": "dft", "energy_above_hull_meV_per_atom": 0, "magnetic_order": "ferromagnetic"}, "notes_on_the_results": {"notes": ["Every transition is moved up by 1.62 eV, which makes the least direct gap 2.31 eV, as in HSE06. The band gap in HSE06 is 1.69 eV, and without a phonon or the flip of a spin nothing is absorbed between the two.", "The transition across r²SCAN's least direct gap, at Γ, is weak: its Kane energy 2|p|²/m is 0.21 eV, as a mean over polarisations (0.32 across c and 0.00 along c). That is summed over the 2 transitions within about 0.03 eV of the lowest. The first transition at that point whose mean Kane energy is 1 eV or more lies 2.64 eV higher. But absorption is strong just above that gap, so the transition across the least direct gap doesn't describe the edge.", "Some polarisation reaches 1 per μm at 2.31 eV, and at 2.41 eV all of them do, a spread of 0.10 eV. By axis, it is first reached at 2.31 eV across c and 2.41 eV along c.", "Up to 9 eV, the mean ε₂, smoothed, has peaks of 4.4 at 2.6 eV and 1.1 at 3.9 eV.", "The mean index rises by 0.3116 from 656 to 486 nm, for an Abbe number of 4.9, which doesn't count, since the crystal absorbs at or near those wavelengths.", "Sunlight (AM1.5G) offers 22.6 mA/cm² above the band gap of 1.69 eV, of which a film 500 nm thick on a mirror, with no reflection at its front, absorbs 8.8 by direct transitions. With only the radiative loss of a perfect absorber with that gap, a film's efficiency would be 11.0%. That is as uncertain as the absorption near the edge.", "The shift exceeds the gap that it corrects, so the strength of the absorption near the edge is uncertain. Where that absorption is strong, the index is uncertain too, even at long wavelengths. In a magnet one shift for all transitions is crude, and those within an ion's own shell, which colour many such crystals, are missing. If p, d or f levels of Sb form a band edge, spin–orbit coupling mixes them, which can brighten a weak or forbidden transition, though not one that parity forbids, and can shrink the spread between polarisations.", "The remaining notes are on the crystal's structure and ground state.", "The gap depends on the magnetic order: on the k-points of the final runs in r²SCAN, an order with opposed spins at +2.3 meV per V has a gap about 0.3 eV wider than the given order's.", "Without a U, the gap in r²SCAN of a compound with moments on an open d shell can be several times too narrow."]}, "run_times": {"this_property": ["HSE06 single point (12 atoms, 4×4×4 k-mesh, spin-polarised): 23 s on 16 vCPUs (AMD EPYC).", "r²SCAN single point with independent-particle optics, 2 runs (12 atoms, 256 k-points, spin-polarised): 42 s (1 k-point for the optics, 26 empty bands) and 3.7 min (42 empty bands) on 4 vCPUs (AMD EPYC).", "Together these used 24 vCPU-minutes."]}}